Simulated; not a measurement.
{"material": "amorphous SiO₂/largely crystalline HfO₂ with an oxide layer of 50% P and 50% Y", "family": "dipole layers between amorphous silica and largely crystalline hafnia", "design": {"dopant": "P", "codopant": "Y", "share": 50}, "added_cations_1e14_per_cm2": {"P": 3.63, "Y": 3.63}, "method": "Learned potentials made this structure. NEP89 quenched the two films, and PET-MAD relaxed them, and then, with every mass set to 25 u, melted the middle of the stack at 5000 K, held it at 3200 K for 4.5 ps, cooled it to 1400 K in 9 ps and then to 100 K, and relaxed it. r²SCAN at 500 eV (PAW, Γ point, dipole correction) then relaxed it for up to 12 steps, towards 0.12 eV/Å. Atoms tagged 0 stayed where the potentials put them, and those tagged 2 moved as one body. A threshold shift is the vacuum step of a blank, which is the same stack with a layer of HfO₂, less this stack's. In trials with P alone, no chain of bonds joined the silica to the hafnia in 3 of 16 cells. The shift of such a cell is that of two separate faces with the oxide between them, and not of a bonded gate stack.", "check_against_measurements": "This method missed its check: for six elements, differences between mean shifts were 0.32 V off, where 0.25 was allowed and predicting no change gives 0.44. That supports a large change's direction, and not its size. The other quantities are unchecked. No measured shift was compared for P. Measured with Y alone, in other stacks: −0.14 V for 0.1 nm of its oxide, and −0.22 V for 0.7 nm (Zheng et al., IEEE Transactions on Electron Devices, 2022).", "limits": "There is no silicon channel, gate metal or fixed charge, and the layer was put at the interface by hand. The potentials have no explicit long-range electrostatics. PET-MAD's energies favour large dipoles more than r²SCAN's do, so it probably exaggerates differences between layers. The slab's free faces can set its gap.", "note": "This is one small glass. Its step scatters by about 0.8 V from glass to glass, so only the mean of many is a prediction. A state's shares are as the DFT code divides it among the atoms, and another division would give other shares.", "caution": "Some of these results are doubtful; see the notes after them.", "zero_of_the_shifts": "The blank only adds HfO₂ to HfO₂, which should shift nothing, yet its vacuum step lies 0.26 ± 0.05 V from that of the stack with no layer, for an unknown cause. So the zero of these shifts is unsure by about that much, and those from the blank were mostly more negative than the measured ones.", "threshold_shift_of_all_cells_V": {"mean": -0.352, "standard_error": 0.103, "cells": 126, "mean_from_the_stack_with_no_layer": -0.091}, "r2SCAN": {"vacuum_step_hafnia_less_silica_eV": -1.675, "slab_gap_eV": 4.149, "highest_filled_state_shares": {"Si": 0.0, "O": 0.94, "Hf": 0.04, "P": 0.0, "Y": 0.02}, "lowest_empty_state_shares": {"Si": 0.0, "O": 0.47, "Hf": 0.53, "P": 0.0, "Y": 0.0}, "threshold_shift_V": 0.135, "largest_force_left_eV_per_angstrom": 0.137, "dopants": {"P": {"effective_coordination_number": 3.96, "oxygen_bond_angstrom": 1.538, "share_of_its_oxygens_on_Si": 0.12, "share_of_its_oxygens_on_Hf": 0.56}, "Y": {"effective_coordination_number": 5.87, "oxygen_bond_angstrom": 2.296, "share_of_its_oxygens_on_Si": 0.15, "share_of_its_oxygens_on_Hf": 0.69}}, "Si_O_Si_bridges": 44, "oxygens_on_one_Si": 8, "O_O_bonds": 0}, "structure_from_the_learned_potentials": {"cell_angstrom": [10.5, 10.5, 30.0], "elements": "Si O Si O O O O Si Si Si O Si Si O O O O O Si O O O Si Si O O Si O O Si Si O Si O O O O O Si O O Si O O O O O Si Si O O O O Si Si O O O O O O Si Si O O O O Si O Si O O O Hf Hf O Hf Hf O Hf Hf O O O O O O O O O Hf Hf Hf O O O O O O O Hf Hf Hf Hf O O O O Hf O O O Hf O O Hf O O O O O Hf O O O O O Hf O O O O Hf O Hf Hf Hf Hf O O O O O Hf O P O O O Y P O O O O O O O O O P O Y Y Y P O O", "tags": "111110010000110110011101010101100001001110000101001011000001110010111011222111211211211111222111121211121212111112122212112122121112111112111221111111111111111111111111", "positions_angstrom": [[6.516, 6.463, 9.863], [1.462, 0.718, 12.814], [0.49, 3.998, 10.458], [1.048, 2.932, 11.551], [7.099, 0.685, 9.515], [4.228, 0.771, 6.08], [3.615, 0.023, 8.435], [0.673, 6.84, 10.074], [8.544, 1.323, 6.196], [1.654, 8.799, 6.701], [7.317, 7.693, 6.178], [6.32, 3.353, 6.232], [8.02, 3.974, 11.014], [6.978, 3.262, 10.044], [10.498, 6.438, 8.622], [4.084, 3.443, 14.838], [7.371, 5.523, 10.964], [3.289, 8.769, 6.531], [4.272, 9.977, 7.05], [6.387, 8.017, 10.309], [3.447, 1.856, 11.933], [10.302, 8.032, 10.767], [1.027, 1.058, 5.912], [6.313, 2.092, 9.201], [3.034, 5.487, 8.097], [4.894, 1.808, 9.9], [7.544, 6.204, 6.82], [9.705, 2.74, 14.639], [8.376, 9.32, 8.061], [4.967, 1.356, 11.463], [8.24, 2.478, 13.939], [3.107, 3.1, 7.206], [0.102, 6.146, 7.042], [7.594, 2.522, 5.648], [7.888, 10.376, 5.78], [7.837, 0.926, 14.22], [9.104, 5.886, 6.513], [1.35, 9.315, 8.242], [1.898, 1.566, 11.541], [9.6, 10.458, 10.166], [0.533, 5.516, 11.012], [2.081, 4.222, 7.742], [1.308, 1.248, 7.517], [0.946, 4.78, 6.734], [2.177, 1.953, 5.133], [0.776, 10.409, 15.222], [8.712, 1.345, 7.841], [6.363, 8.979, 11.615], [7.343, 9.203, 6.781], [6.665, 4.953, 6.24], [5.762, 2.4, 12.373], [1.139, 9.95, 5.653], [5.376, 10.292, 11.573], [3.396, 5.803, 9.73], [8.544, 0.18, 8.965], [5.803, 9.532, 7.172], [6.145, 2.661, 7.711], [0.892, 7.412, 6.392], [7.179, 6.339, 8.399], [9.413, 3.772, 10.219], [1.308, 3.725, 9.089], [0.889, 10.003, 13.662], [2.012, 0.276, 8.629], [4.918, 3.121, 5.395], [2.3, 7.044, 9.994], [10.025, 1.533, 5.552], [1.785, 0.772, 10.139], [9.494, 9.313, 11.363], [3.349, 4.762, 10.974], [3.613, 2.255, 5.906], [4.972, 6.108, 9.658], [7.934, 9.313, 11.712], [1.936, 9.726, 23.018], [8.942, 8.054, 24.148], [0.202, 5.618, 22.54], [1.66, 2.26, 19.852], [8.896, 2.69, 21.896], [7.848, 10.227, 15.889], [8.951, 4.628, 23.045], [3.707, 5.907, 17.943], [5.583, 7.969, 20.472], [7.192, 6.809, 24.276], [5.755, 7.29, 18.648], [7.204, 1.193, 21.749], [5.44, 1.662, 23.722], [5.081, 9.728, 19.557], [7.404, 9.1, 20.525], [0.196, 3.756, 21.361], [7.147, 3.356, 14.853], [5.006, 4.712, 18.664], [3.683, 0.327, 23.555], [7.184, 0.326, 23.566], [5.439, 8.063, 24.141], [3.023, 7.873, 18.341], [3.705, 3.792, 21.432], [6.822, 10.273, 17.711], [0.241, 3.446, 17.347], [3.694, 9.249, 24.858], [2.774, 4.831, 16.451], [8.942, 1.658, 23.738], [0.373, 0.459, 19.843], [0.183, 1.717, 16.266], [1.934, 9.336, 17.324], [3.702, 5.621, 22.538], [3.72, 6.834, 20.645], [1.941, 1.662, 23.72], [4.6, 7.129, 16.445], [1.931, 7.155, 22.341], [5.39, 7.344, 14.606], [3.637, 1.275, 21.704], [10.397, 9.107, 20.577], [2.102, 9.772, 19.568], [2.013, 2.722, 21.938], [5.452, 4.635, 23.035], [10.046, 9.628, 12.854], [0.181, 0.324, 23.565], [5.432, 7.154, 22.336], [3.692, 6.807, 24.279], [6.119, 5.489, 14.112], [0.188, 9.244, 24.866], [7.044, 5.337, 16.43], [7.031, 0.468, 19.7], [7.181, 9.247, 24.867], [0.128, 6.391, 20.588], [1.951, 4.632, 23.037], [0.192, 6.803, 24.285], [7.196, 3.709, 21.463], [7.207, 5.619, 22.538], [8.915, 1.079, 16.751], [0.287, 8.228, 18.077], [3.709, 10.226, 17.201], [5.441, 9.727, 23.006], [5.193, 8.892, 17.488], [7.183, 6.436, 20.649], [0.399, 4.21, 19.191], [8.972, 7.769, 20.428], [5.414, 2.695, 21.86], [1.938, 8.058, 24.147], [5.596, 1.896, 19.865], [9.008, 4.446, 19.294], [0.238, 1.246, 21.765], [8.945, 7.151, 22.34], [8.936, 9.722, 23.021], [1.869, 7.559, 20.103], [3.527, 6.958, 13.935], [7.29, 4.901, 15.004], [10.065, 6.254, 16.752], [8.259, 3.249, 12.469], [1.144, 6.316, 14.09], [3.621, 1.181, 19.067], [2.119, 7.431, 14.35], [9.032, 8.56, 16.285], [0.91, 0.576, 17.808], [2.05, 7.948, 15.784], [1.896, 5.634, 19.022], [1.723, 2.926, 15.273], [1.862, 8.688, 13.452], [8.552, 7.295, 18.424], [3.4, 2.475, 17.149], [8.941, 1.246, 19.818], [3.063, 3.362, 15.965], [6.157, 8.973, 15.608], [4.404, 3.98, 12.748], [7.084, 5.287, 18.663], [0.161, 4.766, 15.285], [9.608, 7.566, 17.312], [8.636, 5.348, 14.486], [5.905, 8.159, 12.907]]}, "structure_after_r2SCAN": {"cell_angstrom": [10.5, 10.5, 30.0], "elements": "Si O Si O O O O Si Si Si O Si Si O O O O O Si O O O Si Si O O Si O O Si Si O Si O O O O O Si O O Si O O O O O Si Si O O O O Si Si O O O O O O Si Si O O O O Si O Si O O O Hf Hf O Hf Hf O Hf Hf O O O O O O O O O Hf Hf Hf O O O O O O O Hf Hf Hf Hf O O O O Hf O O O Hf O O Hf O O O O O Hf O O O O O Hf O O O O Hf O Hf Hf Hf Hf O O O O O Hf O P O O O Y P O O O O O O O O O P O Y Y Y P O O", "tags": "111110010000110110011101010101100001001110000101001011000001110010111011222111211211211111222111121211121212111112122212112122121112111112111221111111111111111111111111", "positions_angstrom": [[6.478, 6.591, 9.818], [1.333, 0.818, 12.747], [0.418, 4.032, 10.382], [0.942, 2.968, 11.485], [7.13, 0.765, 9.548], [4.228, 0.771, 6.08], [3.615, 0.023, 8.435], [0.633, 6.861, 10.073], [8.544, 1.323, 6.196], [1.654, 8.799, 6.701], [7.317, 7.693, 6.178], [6.32, 3.353, 6.232], [7.949, 4.142, 10.877], [6.859, 3.41, 9.988], [10.498, 6.438, 8.622], [3.953, 3.715, 14.724], [7.367, 5.688, 10.891], [3.289, 8.769, 6.531], [4.272, 9.977, 7.05], [6.389, 8.173, 10.168], [3.374, 1.893, 11.88], [10.225, 8.016, 10.77], [1.027, 1.058, 5.912], [6.296, 2.138, 9.211], [3.034, 5.487, 8.097], [4.872, 1.837, 9.886], [7.544, 6.204, 6.82], [9.523, 2.879, 14.398], [8.376, 9.32, 8.061], [4.909, 1.408, 11.453], [8.036, 2.652, 13.756], [3.107, 3.1, 7.206], [0.102, 6.146, 7.042], [7.594, 2.522, 5.648], [7.888, 10.376, 5.78], [7.583, 1.124, 14.0], [9.104, 5.886, 6.513], [1.35, 9.315, 8.242], [1.829, 1.633, 11.479], [9.547, 10.436, 10.202], [0.495, 5.525, 10.989], [2.081, 4.222, 7.742], [1.308, 1.248, 7.517], [0.946, 4.78, 6.734], [2.177, 1.953, 5.133], [0.761, 10.465, 15.094], [8.712, 1.345, 7.841], [6.28, 9.019, 11.554], [7.343, 9.203, 6.781], [6.665, 4.953, 6.24], [5.677, 2.461, 12.37], [1.139, 9.95, 5.653], [5.341, 10.355, 11.559], [3.355, 5.875, 9.693], [8.544, 0.18, 8.965], [5.803, 9.532, 7.172], [6.145, 2.661, 7.711], [0.892, 7.412, 6.392], [7.179, 6.339, 8.399], [9.337, 3.855, 10.096], [1.274, 3.718, 9.055], [0.876, 10.031, 13.534], [2.012, 0.276, 8.629], [4.918, 3.121, 5.395], [2.252, 7.097, 9.977], [10.025, 1.533, 5.552], [1.737, 0.781, 10.118], [9.41, 9.283, 11.378], [3.258, 4.775, 10.858], [3.613, 2.255, 5.906], [4.92, 6.248, 9.702], [7.863, 9.273, 11.793], [1.453, 10.127, 22.604], [8.459, 8.456, 23.734], [-0.28, 6.019, 22.126], [1.167, 2.652, 19.485], [8.42, 3.104, 21.52], [7.594, 10.39, 15.585], [8.468, 5.029, 22.632], [3.217, 6.229, 17.561], [5.111, 8.343, 20.052], [6.71, 7.21, 23.862], [5.462, 7.702, 18.263], [6.765, 1.586, 21.335], [4.957, 2.063, 23.308], [4.653, 10.104, 19.139], [6.924, 9.466, 20.144], [-0.296, 4.151, 20.968], [7.049, 3.605, 14.758], [4.634, 5.12, 18.179], [3.2, 0.728, 23.141], [6.701, 0.727, 23.153], [4.956, 8.464, 23.728], [2.666, 8.186, 18.025], [3.226, 4.174, 21.034], [6.476, 10.635, 17.302], [-0.052, 3.653, 16.973], [3.212, 9.65, 24.444], [2.348, 5.069, 16.089], [8.46, 2.059, 23.324], [-0.112, 0.814, 19.448], [0.035, 1.915, 15.952], [1.598, 9.566, 16.914], [3.22, 6.022, 22.124], [3.265, 7.134, 20.246], [1.459, 2.063, 23.306], [4.22, 7.438, 16.15], [1.448, 7.557, 21.928], [5.281, 7.312, 14.469], [3.146, 1.648, 21.288], [9.837, 9.505, 20.124], [1.671, 10.017, 19.338], [1.531, 3.121, 21.531], [4.97, 5.036, 22.621], [9.992, 9.601, 12.857], [-0.301, 0.725, 23.151], [4.95, 7.556, 21.922], [3.209, 7.208, 23.865], [5.974, 5.488, 13.504], [-0.295, 9.645, 24.453], [6.608, 5.946, 15.764], [6.57, 0.834, 19.307], [6.699, 9.648, 24.453], [-0.36, 6.766, 20.186], [1.469, 5.033, 22.623], [-0.29, 7.205, 23.871], [6.718, 4.101, 21.071], [6.725, 6.02, 22.124], [8.862, 1.054, 16.445], [-0.044, 8.472, 17.709], [3.34, 10.49, 16.791], [4.958, 10.128, 22.592], [4.863, 9.228, 17.072], [6.723, 6.78, 20.228], [-0.048, 4.525, 18.782], [8.482, 8.126, 20.008], [4.937, 3.085, 21.435], [1.456, 8.459, 23.733], [5.121, 2.247, 19.487], [8.543, 4.735, 18.795], [-0.262, 1.628, 21.351], [8.462, 7.552, 21.926], [8.453, 10.123, 22.607], [1.412, 7.926, 19.711], [3.391, 6.881, 13.764], [7.102, 5.141, 14.528], [9.753, 6.407, 16.478], [8.112, 3.429, 12.328], [0.952, 6.458, 13.702], [3.121, 1.409, 18.748], [2.003, 7.463, 14.094], [8.799, 8.697, 15.822], [0.779, 0.888, 17.544], [1.766, 7.945, 15.53], [1.432, 5.938, 18.63], [1.55, 3.095, 14.902], [1.931, 8.8, 13.255], [8.179, 7.602, 17.992], [3.04, 2.776, 16.934], [8.486, 1.562, 19.333], [2.798, 3.605, 15.697], [5.964, 9.072, 15.311], [4.308, 4.087, 12.596], [6.681, 5.7, 18.179], [-0.024, 4.96, 14.968], [9.308, 7.768, 16.929], [8.476, 5.565, 14.111], [5.703, 8.119, 12.737]]}, "notes_on_the_results": {"known_limit": "The melt's height was fixed by an assumed volume for each oxide, mostly near its crystal's, so the added thickness largely repeats that input, and says little about which volumes suit a glass. Also, the blank's own HfO₂ opens about two Si–O–Si bridges a cell, and leaves about four more oxygens on one Si, so a gain in bridges against the blank needn't mean that a layer makes any. "}, "run_times": ["melt and quench of 2 cells with the learned potential PET-MAD, 64 runs (168 atoms): 2,067 to 4,628 s each on 4 vCPUs (AMD EPYC, Intel Xeon).", "r²SCAN relaxation, 128 runs (168 atoms): 126 to 1,154 s each on 16 vCPUs (AMD EPYC, Intel Xeon).", "HSE06 single point, 4 runs (168 atoms): 426 to 1,003 s each on 16 vCPUs (AMD EPYC, Intel Xeon)."]}